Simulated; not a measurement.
{"formula": "Cs2Rb3KI6", "space_group": "C2/m", "property": "lattice thermal conductivity", "of": {"temperature_K": 300}, "method": {"name": "the phonons' Boltzmann equation with three-phonon, four-phonon and isotope scattering, and wave-like tunnelling between branches, on forces from r²SCAN+rVV10", "program": "The DFT code, phono3py 4.13 and FourPhonon 1.3, with our own scripts for the force constants", "known_error": "In our tests near 300 K, some in PBEsol, crystals that were too anharmonic for this method or had imaginary modes came out at 0.3 to 4 times the measured value."}, "notes": ["Cs and Rb are ordered here on sites with like surroundings, over which a real sample may mix them at random. The conductivity is the ordered model's. Scattering by disorder is left out, so the disordered alloy's may be several times lower, above all where it mixes unlike masses.", "An element's sites are numbered in the order in which the structure lists them.", "Wavevectors q are in the reciprocal axes of the conventional cell.", "The values leave out spin–orbit coupling.", "The remaining notes are on the crystal's structure and ground state.", "The gap of a halide in r²SCAN+rVV10 is typically 25 to 35% too narrow, by our tests.", "With spin–orbit coupling a gap in r²SCAN+rVV10 is usually too narrow, so it needn't be nearer the real one than the gap without."], "caution": "Some of these results are doubtful; see the notes after them.", "structure": {"cell": {"a": 22.754, "b": 5.212, "c": 10.479, "beta": 103.27}, "sites": [["Cs", "4i", 0.3349, 0, 0.1672], ["Rb", "2a", 0, 0, 0], ["Rb", "4i", 0.3311, 0, 0.6627], ["K", "2c", 0, 0, 0.5], ["I", "4i", 0.1636, 0, 0.0942], ["I", "4i", 0.1628, 0, 0.5724], ["I", "4i", 0.4954, 0, 0.7392]], "relaxed_in": "r²SCAN+rVV10", "starting_structure": "a calculated one from the Alexandria database"}, "values": {"conductivity_W_per_m_K": null}, "ground_state": {"method": "r²SCAN+rVV10", "program": "dft", "energy_above_hull_meV_per_atom": 22, "magnetic_order": "none"}, "notes_on_the_results": {"notes": ["The conductivity isn't settled, since in displacements as large as thermal motion's at 300 K the cubic forces are 35.0% of the harmonic ones, and we trust force constants of the lattice at rest only up to 30%. Its phonons' widths are on average 6.2% of their frequencies. The fitted force constants give no imaginary phonon.", "The solution itself came to 1.11 W/(m K), as a mean over directions. That and the figures below may be far off, and count as no values. In our tests, crystals that were too anharmonic mostly came out at 0.4 to 0.9 times their measured conductivities, but CuI at 4 times. The force constants were fitted to the forces in 118 randomly displaced supercells, with Born charges found by perturbation theory with r²SCAN.", "By direction, the solution came to 0.99 W/(m K) along a, 1.16 along b and 1.17 along c.", "The heat capacity is 0.82 MJ/(m³ K). In displacements as large as classical thermal motion's, the cubic forces are 35% of the harmonic ones. The strongest bonds set that figure, which says little of a loosely held atom. Over all the modes, most of which carry little heat, the phonons' widths are on average 6.2% of their frequencies, and would be 3.0% without four-phonon scattering. Four-phonon collisions make 22% of the scattering of those that carry the heat.", "Half of the heat is carried by phonons below 25 cm⁻¹, and nine tenths below 50, in a spectrum that reaches 111. Half is carried by free paths of over 11 nm, in modes that hold 5.5% of the heat capacity. Half is carried by phonons that are faster than 1.4 km/s, and half by those that live longer than 6.9 ps. These medians follow whichever modes still carry the heat, so more scattering can raise them.", "By frequency, in steps of 10 cm⁻¹ from zero, the shares of the heat are 9, 24, 32, 17, 8 and 6%, with 4% above 60. By branch, counted from the lowest at each wavevector, the first 6 carry 19, 17, 13, 9, 6 and 6%, and the other 30 together 30%.", "These are the 8 modes with the largest shares of the heat on this mesh of 630 wavevectors, each with its number of equivalent wavevectors, its frequency, speed and lifetime, and their joint share: branch 2 at q = (0, 1/15, 1/7), ×4, 6 cm⁻¹, 1.6 km/s, 51 ps, 0.9%; branch 1 at q = (0, 1/15, 0), ×2, 4 cm⁻¹, 0.87 km/s, 300 ps, 0.9%; branch 1 at q = (0, 1/15, 1/7), ×4, 6 cm⁻¹, 0.87 km/s, 150 ps, 0.8%; branch 1 at q = (1/3, 1/15, −1/7), ×4, 7 cm⁻¹, 0.86 km/s, 140 ps, 0.8%; branch 2 at q = (1/3, 0, 0), ×2, 4 cm⁻¹, 0.78 km/s, 240 ps, 0.7%; branch 1 at q = (1/3, 0, 0), ×2, 4 cm⁻¹, 0.79 km/s, 240 ps, 0.7%; branch 1 at q = (0, 0, 1/7), ×2, 5 cm⁻¹, 1.9 km/s, 46 ps, 0.7%; branch 3 at q = (0, 0, 1/7), ×2, 11 cm⁻¹, 2.3 km/s, 22 ps, 0.5%. The modes nearest Γ also stand for the longer waves that the mesh misses, so their shares, and those of the lowest frequencies, depend on the mesh. The four-phonon rates are sampled at random, so the lifetime and share of a mode that is scattered mostly that way can be far off.", "It would be 29% higher without four-phonon scattering, the same with one isotope of each element, and the same by relaxation times, which treat every collision as resisting the flow. Tunnelling between modes gives 18% of it, or 0.20 W/(m K), which is left out of the shares of the heat above. Our own correction for the longest sound waves, which phono3py's mesh samples poorly, gives 4% of the conductivity. In grains of 100 nm, whose walls scatter every phonon, it is 0.98 W/(m K), or 88% as much. That includes 0.20 W/(m K) of tunnelling, which was calculated again with the walls' scattering added to the modes' widths. Of the heat in those grains, tunnelling aside, half is carried below 27 cm⁻¹ and nine tenths below 52, and the lowest three branches carry 45%. With tunnelling, the conductivity within such a grain is 0.86 W/(m K) along a, 1.04 along b and 1.05 along c. Tunnelling isn't calculated again for the mean values without four-phonon scattering and with one isotope of each element, but is held at 0.20 W/(m K).", "By the fitted force constants, the lowest optical mode at Γ is 17 cm⁻¹, moving the atoms mostly along b, with 54% of its kinetic energy on I (29% on I1 and 25% on I2), 30% on Cs and 16% on Rb (16% on Rb2); and the lowest mode of the waves that double the cell, at the zone-boundary point q = (1, 0, 0), is 11 cm⁻¹, moving the atoms mostly along b, with 61% of its kinetic energy on I (33% on I3 and 14% on I1), 20% on Rb (11% on Rb1) and 15% on Cs. Under 40 cm⁻¹ the fit can be off by tens of cm⁻¹, and can hide a weak instability. A mode can be low because its atoms are heavy, so these shares needn't show which atom is held most loosely.", "At 300 K its phonons are strongly damped. Heat then also shifts their frequencies, which is left out, and can change the value by a third or more.", "A separate calculation of its harmonic spectrum, by frozen waves, found no imaginary mode at its own wavevectors."]}, "run_times": {"this_property": ["Drawing of randomly displaced supercells: 1 s on 4 vCPUs (AMD EPYC).", "r²SCAN+rVV10 single point, 88 runs: from 6 s (36 atoms, 3 k-points) to 64 s (60 atoms, 3 k-points) on 16 vCPUs, summing to 27 min.", "r²SCAN+rVV10 single point, 34 runs: from 13 s (36 atoms, 1 k-point) to 45 s (48 atoms, 1 k-point) on 4 vCPUs (Intel Xeon), summing to 14 min.", "r²SCAN DFPT permittivity and Born charges with their ground state (12 atoms, 25 k-points, further k-points of its own for the field's response): 30 s on 16 vCPUs (Intel Xeon).", "phono3py and FourPhonon, phonon Boltzmann transport with three-phonon scattering and randomly sampled four-phonon processes, after a fit of force constants to given forces (12 atoms, 630 three-phonon q-points): 5.2 min on 16 vCPUs (AMD EPYC).", "Together these used 9.6 vCPU-hours."]}}